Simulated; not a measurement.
{"title": "The residual resistivity of Re2Al (C11b) with vacancies on sites of Al, 6.2 for each 100 of all its sites, which is 19% of its Al sites", "composition, at.%": {"Al": 28.9, "Re": 71.1}, "the perfect crystal": "Re2Al (C11b), I4/mmm (139)", "series": ["The residual resistivity of Re2Al (C11b) with vacancies on sites of Al", "The residual resistivity of Re2Al (C11b) with defects, about 6 for each 100 of all the crystal's sites", "The residual resistivity of aluminides with vacancies on sites of Al, about 6 for each 100 of all the crystal's sites"], "method": "The Kubo–Greenwood formula, summed by our own script on the levels and velocities of plane-wave PAW DFT in VASP 6.6.1, in r²SCAN, PBEsol and LDA, all on structures that PBEsol relaxed at 400 eV on 2×2×2 k-points. Each method has one self-consistent run on each cell, on 8 other inequivalent k-points, at 400 eV, with a Gaussian smearing of 0.1 eV and the PBE PAW datasets Al and Re. The runs have no spin, and no moments were tried. A periodic cell conducts perfectly by itself, so each one's conductivity, as a mean over directions, was summed with an added scattering rate η of 0.1 to 0.5 eV (a Lorentzian's half width), and fitted to 1/(ρ + aη) + cη. The result is the cells' mean ρ, and the extrapolation is our own. The atoms are at rest, so it leaves out phonons, as well as grain boundaries, surfaces, spin–orbit coupling and localisation beyond the cell.", "structures found by": "Three supercells of different shapes each had 70 Al and 140 Re sites. In each, 13 random Al atoms were taken out. Each cell was shaken and relaxed on the learned potential PET-MAD, and PBEsol then relaxed its atoms and its cell. The disorder is frozen in, and wasn't annealed. We didn't calculate whether the crystal would hold so much, or would hold it in this form, so a real film may instead have other defects, clusters or a second phase.", "our tests": "We compared about 680 of our results with about 3 defects for each 100 sites, in PBEsol, with the dilute limit by another method and program, which they needn't match exactly. In hosts with ample carriers, about 530 defects with no spin gave a median of 0.99 times that limit, with four fifths between 0.78 and 1.22 times, and all between 0.3 and 2.5. Another 70 weak scatterers, whose limit is under 5 µΩ·cm, gave 0.8 to 2.3 times, and 34 that were run with spin 0.2 to 1.9. In semimetals and other hosts with few carriers, 46 gave 0.1 to 3.3 times. That leaves out the cases that we call unresolved and ten whose guests lay in another place, and no larger amount was compared. The functionals share these errors, so their spread is no bound on them.", "lab check": "This method narrowly passed its lab check on crystals. r²SCAN (or PBEsol, for three with moments) was off by a factor of 1.32 on average, where our limit for passing is 1.35, against the measured residual resistivities of 21 crystals with 2 to 26% of vacancies or solutes. It gave 0.6 to 1.3 times the measured value, but 3.5 times for one nitride whose perfect crystal is unstable. It put in the right order all ten pairs that differ only in amount, and whose measured values differ by over 20%. None had interstitials or exchanged atoms, and none was of NiAl, TiN, Ru, Mo, Rh or Ir.", "doubts": ["Some of these results are doubtful; see the notes after them."], "results": {"r²SCAN": {"the residual resistivity, in µΩ·cm": 54.6, "the same from each cell alone, µΩ·cm": [55.4, 64.6, 43.7], "the same from η of 0.2 to 0.6 eV, µΩ·cm": 60.6, "the same for the perfect crystal, which should give zero, µΩ·cm": 0.4, "states at the Fermi level, per eV and atom": 0.43, "the perfect crystal's states there": 0.45}, "PBEsol": {"the residual resistivity, in µΩ·cm": 52.4, "the same from each cell alone, µΩ·cm": [52.4, 62.0, 42.9], "the same from η of 0.2 to 0.6 eV, µΩ·cm": 58.3, "the same for the perfect crystal, which should give zero, µΩ·cm": 0.4, "states at the Fermi level, per eV and atom": 0.46, "the perfect crystal's states there": 0.46}, "LDA": {"the residual resistivity, in µΩ·cm": 50.5, "the same from each cell alone, µΩ·cm": [49.7, 60.4, 41.4], "the same from η of 0.2 to 0.6 eV, µΩ·cm": 56.2, "the same for the perfect crystal, which should give zero, µΩ·cm": 0.4, "states at the Fermi level, per eV and atom": 0.47, "the perfect crystal's states there": 0.46}}, "the methods' range, as % of their mean": 8, "the resistivity over the number of defects for each 100 of all the sites, µΩ·cm": {"r²SCAN": 8.8, "PBEsol": 8.5, "LDA": 8.2}, "the relaxed cells, in PBEsol": {"density, g/cm³": 15.8, "the perfect crystal's density, g/cm³": 15.7, "swelling over the perfect crystal with as many sites, % by volume (unsure by 0.5 points or more)": -2.1, "the largest principal strain of any cell against the perfect crystal, at equal volumes, % (unsure by up to 2 points)": 3.5, "rms move of the atoms from their sites, Å": 0.08, "shortest and typical distance from an atom of the first element to the nearest of the second, Å": {"Al–Al": [2.91, 2.97], "Al–Re": [2.57, 2.62], "Re–Re": [2.52, 2.57]}}, "the first cell": {"vectors, Å": [[-0.002, 9.024, -9.17], [15.02, -0.001, 0.002], [0.0, -12.026, -9.164]], "atoms, Å": [["Al", 15.0, -9.08, -9.25], ["Al", 6.04, -9.08, -9.22], ["Al", 9.0, -9.06, -9.23], ["Al", 11.97, -9.05, -9.25], ["Al", 1.5, -4.48, -13.69], ["Al", 6.05, -5.99, -9.24], ["Al", 7.49, -4.49, -13.75], ["Al", 9.0, -6.03, -9.24], ["Al", 10.57, -4.48, -13.75], ["Al", 11.95, -6.06, -9.25], ["Al", 13.56, -4.46, -13.71], ["Al", 0.01, -2.95, -9.18], ["Al", 1.48, -1.42, -13.76], ["Al", 1.5, -4.58, -4.63], ["Al", 3.07, -2.95, -9.19], ["Al", 4.44, -1.41, -13.76], ["Al", 4.45, -4.57, -4.62], ["Al", 6.03, -2.97, -9.21], ["Al", 7.49, -4.57, -4.58], ["Al", 8.98, -2.96, -9.2], ["Al", 10.57, -1.44, -13.75], ["Al", 10.56, -4.55, -4.58], ["Al", 11.96, -2.97, -9.18], ["Al", 13.57, -1.45, -13.75], ["Al", 13.55, -4.57, -4.62], ["Al", 1.49, 1.54, -13.8], ["Al", 1.51, -1.59, -4.61], ["Al", 3.04, 0.02, -9.11], ["Al", 4.45, 1.54, -13.8], ["Al", 6.03, 0.02, -9.12], ["Al", 7.48, 1.54, -13.77], ["Al", 7.49, -1.6, -4.57], ["Al", 8.98, 0.02, -9.12], ["Al", 10.56, 1.55, -13.75], ["Al", 10.55, -1.61, -4.58], ["Al", 11.99, 0.05, -9.1], ["Al", 13.57, 1.54, -13.78], ["Al", 13.55, -1.59, -4.6], ["Al", 0.01, 3.01, -9.06], ["Al", 0.0, -0.02, -0.03], ["Al", 1.49, 1.51, -4.56], ["Al", 3.04, 3.02, -9.08], ["Al", 3.04, -0.02, -0.02], ["Al", 4.47, 1.52, -4.56], ["Al", 6.01, 9.01, -9.17], ["Al", 8.97, 2.99, -9.08], ["Al", 8.99, 0.0, -0.01], ["Al", 10.54, 1.46, -4.59], ["Al", 12.0, 3.01, -9.06], ["Al", 11.99, -0.01, -0.03], ["Al", 0.0, 6.02, -9.12], ["Al", 3.03, 6.03, -9.12], ["Al", 4.44, -7.51, -13.7], ["Al", 6.0, 6.02, -9.11], ["Al", 7.47, -7.5, -13.74], ["Al", 9.01, 6.02, -9.11], ["Al", 13.57, -7.46, -13.72], ["Re", 0.02, 0.05, -15.44], ["Re", 0.01, 0.05, -12.12], ["Re", 2.97, 0.06, -15.45], ["Re", 2.98, 0.07, -12.16], ["Re", 5.98, 0.04, -15.34], ["Re", 6.0, 0.05, -12.24], ["Re", 9.0, 0.01, -15.26], ["Re", 9.0, 0.04, -12.24], ["Re", 12.05, 0.04, -15.34], ["Re", 12.05, 0.05, -12.17], ["Re", 0.02, -6.04, -6.31], ["Re", 15.02, 3.01, -12.13], ["Re", 1.53, -4.52, -10.63], ["Re", 1.52, -4.55, -7.79], ["Re", 2.98, -6.04, -6.31], ["Re", 2.99, 2.99, -12.14], ["Re", 4.51, -4.48, -10.78], ["Re", 4.51, -4.51, -7.69], ["Re", 5.98, -6.03, -6.22], ["Re", 5.99, 3.01, -12.15], ["Re", 7.52, -4.47, -10.83], ["Re", 7.51, -4.5, -7.64], ["Re", 9.02, -6.02, -6.15], ["Re", 9.02, 3.02, -12.14], ["Re", 10.48, -4.48, -10.79], ["Re", 10.49, -4.53, -7.68], ["Re", 12.04, -6.02, -6.21], ["Re", 12.05, 3.01, -12.13], ["Re", 13.52, -4.53, -10.69], ["Re", 13.52, -4.55, -7.76], ["Re", 0.01, -3.07, -6.25], ["Re", 15.02, -3.07, -3.01], ["Re", 1.52, -1.44, -10.67], ["Re", 1.5, -1.47, -7.61], ["Re", 1.52, 4.52, -10.67], ["Re", 1.51, 4.54, -7.5], ["Re", 2.99, -3.06, -6.22], ["Re", 3.02, -3.06, -3.05], ["Re", 4.54, -1.46, -10.76], ["Re", 4.54, -1.49, -7.54], ["Re", 4.51, 4.51, -10.67], ["Re", 4.52, 4.52, -7.52], ["Re", 5.97, -3.06, -6.11], ["Re", 5.98, -3.06, -3.05], ["Re", 7.5, -1.48, -10.81], ["Re", 7.5, -1.51, -7.54], ["Re", 7.47, 4.5, -10.66], ["Re", 7.48, 4.51, -7.53], ["Re", 9.02, -3.06, -6.12], ["Re", 9.02, -3.07, -2.98], ["Re", 10.49, -1.45, -10.74], ["Re", 10.49, -1.49, -7.56], ["Re", 10.53, 4.51, -10.63], ["Re", 10.52, 4.5, -7.51], ["Re", 12.05, -3.06, -6.21], ["Re", 12.04, -3.07, -2.97], ["Re", 13.52, -1.43, -10.64], ["Re", 13.53, -1.47, -7.64], ["Re", 13.51, 4.51, -10.61], ["Re", 13.51, 4.52, -7.53], ["Re", 15.01, -0.03, -6.12], ["Re", 15.01, -0.05, -3.04], ["Re", 1.49, 1.51, -10.61], ["Re", 1.49, 1.49, -7.53], ["Re", 1.52, -1.54, -1.58], ["Re", 1.53, -4.5, -16.74], ["Re", 3.01, -0.03, -6.1], ["Re", 3.01, -0.06, -3.07], ["Re", 4.54, 1.52, -10.67], ["Re", 4.54, 1.5, -7.53], ["Re", 4.52, -1.53, -1.62], ["Re", 4.51, -4.48, -16.66], ["Re", 6.0, -0.01, -6.01], ["Re", 5.99, -0.02, -3.12], ["Re", 7.5, 1.51, -10.71], ["Re", 7.5, 1.5, -7.48], ["Re", 7.49, -1.52, -1.59], ["Re", 7.49, -4.48, -16.68], ["Re", 8.98, -0.02, -6.03], ["Re", 9.01, -0.06, -3.1], ["Re", 10.5, 1.5, -10.68], ["Re", 10.5, 1.5, -7.48], ["Re", 10.51, -1.52, -1.56], ["Re", 10.51, -4.49, -16.75], ["Re", 12.06, -0.03, -6.08], ["Re", 12.04, -0.06, -3.07], ["Re", 13.53, 1.51, -10.61], ["Re", 13.52, 1.52, -7.49], ["Re", 13.51, -1.54, -1.54], ["Re", 13.5, -4.52, -16.77], ["Re", 0.0, 3.02, -6.05], ["Re", 0.04, -8.99, -12.2], ["Re", 0.0, -2.96, -15.34], ["Re", 0.01, -2.97, -12.1], ["Re", 1.52, 1.46, -1.6], ["Re", 1.53, -1.51, -16.86], ["Re", 2.99, 3.01, -6.1], ["Re", 2.98, -8.99, -12.13], ["Re", 2.98, -2.96, -15.27], ["Re", 2.97, -2.97, -12.17], ["Re", 4.49, 1.47, -1.6], ["Re", 4.51, -1.51, -16.79], ["Re", 6.01, 3.0, -6.08], ["Re", 5.97, -9.02, -12.18], ["Re", 5.98, -2.95, -15.2], ["Re", 5.97, -2.97, -12.3], ["Re", 7.52, 1.46, -1.68], ["Re", 7.51, -1.51, -16.72], ["Re", 9.0, 3.02, -6.03], ["Re", 8.99, 2.98, -3.18], ["Re", 9.03, -2.96, -15.25], ["Re", 9.01, -2.94, -12.29], ["Re", 10.5, 1.49, -1.67], ["Re", 10.5, -1.49, -16.78], ["Re", 12.03, 3.03, -6.02], ["Re", 12.04, 3.0, -3.16], ["Re", 12.04, -2.97, -15.31], ["Re", 12.06, -2.95, -12.15], ["Re", 13.5, 1.49, -1.67], ["Re", 13.5, -1.5, -16.84], ["Re", 0.01, -5.97, -15.27], ["Re", 0.04, -6.0, -12.12], ["Re", 1.51, -7.5, -10.64], ["Re", 1.52, -7.51, -7.89], ["Re", 3.0, -5.99, -15.21], ["Re", 2.98, -6.01, -12.15], ["Re", 4.48, -7.51, -10.67], ["Re", 4.5, -7.54, -7.78], ["Re", 5.97, -5.99, -15.22], ["Re", 5.95, -6.0, -12.21], ["Re", 7.53, -7.53, -10.82], ["Re", 7.53, -7.54, -7.65], ["Re", 9.03, -6.01, -15.27], ["Re", 9.04, -6.02, -12.29], ["Re", 10.49, -7.56, -10.86], ["Re", 10.49, -7.54, -7.65], ["Re", 12.01, -5.99, -15.29], ["Re", 12.02, -6.0, -12.2], ["Re", 13.51, -7.53, -10.77], ["Re", 13.51, -7.52, -7.76]]}, "notes_on_the_results": {"doubts": ["A cell changed its shape by 4%, which a film's surroundings might not allow."]}, "run_times": ["relaxations with the learned potential PET-MAD, and not DFT, 4 runs (197 to 210 atoms): 27 to 46 s each on 4 vCPUs (AMD EPYC).", "PBEsol relaxation, in VASP, 5 runs (197 to 210 atoms): 983 to 4,802 s each on 32 vCPUs (AMD EPYC).", "r²SCAN single point with optical matrix elements, in VASP, 6 runs (197 to 210 atoms): 2,192 to 5,536 s each on 32 vCPUs (AMD EPYC, Intel Xeon).", "PBEsol single point with optical matrix elements, in VASP, 6 runs (197 to 210 atoms): 2,561 to 3,803 s each on 32 vCPUs (AMD EPYC).", "LDA single point with optical matrix elements, in VASP, 6 runs (197 to 210 atoms): 1,930 to 4,153 s each on 32 vCPUs (AMD EPYC, Intel Xeon)."]}